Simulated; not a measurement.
{"formula": "Mg2Ag3Ga8", "space_group": "C2/m", "property": "plasma frequency and Fermi velocity", "method": {"name": "r²SCAN", "program": "The DFT code and BoltzTraP2 26.3.1", "known_error": "In our tests on 28 metals, its plasma frequencies missed the measured ones by 13% in the median and were mostly too high, most of all in the magnets Fe and FeSn, at 1.7 and 2.6 times the measured."}, "notes": ["BoltzTraP2 interpolated the bands from 1720 irreducible k-points. The sums over the Fermi surface are at 300 K, without spin–orbit coupling. The plasma frequency is Drude's, unscreened. All electrons are taken to have one mean free path λ, which isn't calculated. Correlations that make electrons heavier are left out."], "values": {"plasma_frequency_eV": 5.21, "rms_fermi_velocity_1e5_m_per_s": 7.88, "resistivity_times_mean_free_path_1e-16_ohm_m2": 15.6, "lowest_plasma_frequency_eV": 4.37, "highest_plasma_frequency_eV": 6.15, "resistivity_times_mean_free_path_along_best_axis_1e-16_ohm_m2": 11.9, "resistivity_times_mean_free_path_along_worst_axis_1e-16_ohm_m2": 20.8}, "structure": {"cell": {"a": 12.033, "b": 7.591, "c": 5.459, "beta": 97.4}, "sites": [["Mg", "4i", 0.3763, 0, 0.8208], ["Ag", "2a", 0, 0, 0], ["Ag", "4h", 0, 0.1904, 0.5], ["Ga", "4i", 0.188, 0, 0.4021], ["Ga", "4i", 0.4037, 0, 0.3265], ["Ga", "8j", 0.1698, 0.1858, 0.8589]], "relaxed_in": "r²SCAN", "starting_structure": "a calculated one from the Alexandria database"}, "ground_state": {"method": "r²SCAN", "program": "dft", "energy_above_hull_meV_per_atom": 125, "magnetic_order": "none"}, "notes_on_the_results": {"notes": ["The plasma frequency is 6.15 eV along b, 4.94 at 28° from [101] and 4.37 at 14° from [10−1], with a root mean square of 5.21. On their own k-mesh, these sums have 0.32 states per eV and atom at the Fermi level.", "The resistivity times λ is 11.9 × 10⁻¹⁶ Ω m² along b, 16.6 at 31° from [101] and 20.8 at 10° from [10−1], with a harmonic mean of 15.6."]}, "run_times": {"this_property": ["r²SCAN single point with band energies, 8 runs (13 atoms, 192 k-points): from 19 s (bands at 95 k-points) to 74 s (bands at 860 k-points) on 16 vCPUs, summing to 5.0 min.", "BoltzTraP2, band interpolation and Boltzmann transport, 4 runs (13 atoms, 5 bands): from 7 s (95 irreducible k-points) to 18 s (1,720 irreducible k-points) on 4 vCPUs (Intel Xeon), summing to 44 s.", "Together these used 83 vCPU-minutes."]}}